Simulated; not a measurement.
{"formula": "LaAuTe", "space_group": "P4/nmm", "property": "orbital make-up of the electronic states", "method": {"name": "r²SCAN+rVV10, with Löwdin's projections of the states", "program": "our DFT code", "known_error": "In our tests on 61 crystals, our DFT code and VASP agreed within 0.05 eV on a centre and 1 point on a share nine times in ten, but another choice of orbitals often changes a share by 10 to 60% of itself, and typically moves a centre by 0.1 eV, or by 0.3 for an early metal's d and 0.7 for a metal's p."}, "notes": ["Our DFT code projects the states on free atoms' orbitals, made orthogonal by Löwdin's method, and our own script averages over energy, so counts and shares are approximate.", "A shell's centre is the mean energy of the middle 80% of its filled states, over all its element's atoms, and its marks are the means around their 10% and 90% points. Its count includes its share of the bonds, so a formally empty shell has one too.", "Energies are from the Fermi level, and states are counted down to −12 eV, or −17 for La 5d, Te 5s and Te 5p. A shell may have gaps between its marks, so its centre is a mean and needn't be a level. Weight in a distant band can pull a mark far out, and the centre too.", "Densities of states are of both spins, and are converged to about 5%, except beside narrow peaks and in dips. Those at the Fermi level are averaged over about 0.1 eV, so beside a steep edge they take in its tail.", "The rest of the states lies in shells that aren't named, such as most elements' outer s, or in no orbital, as between the atoms. Most metals' empty p shells aren't projected on, so their neighbours' counts and shares take in part of that weight.", "The d shell of La is wide enough to take in part of the neighbours' states, so its weight in the filled states and at the Fermi level can be too high.", "The f shell of La is empty in the free atom, so its count is mixed in from other states, and its weight in the filled states and at the Fermi level depends much on the projection.", "These states are calculated without spin–orbit coupling, which would split Au 5d and Te 5p."], "caution": "The crystal's structure or ground state is in some doubt; see the notes after the results.", "structure": {"origin_choice": 2, "cell": {"a": 4.477, "c": 8.61}, "sites": [["La", "2c", 0.25, 0.25, 0.2576], ["Au", "2a", 0.75, 0.25, 0], ["Te", "2c", 0.25, 0.25, 0.6462]], "relaxed_in": "r²SCAN+rVV10", "starting_structure": "a calculated one from the Alexandria database"}, "values": {"filled_shells": {"La 5d": {"electrons_per_atom": 2.0, "centre_eV": null, "lower_mark_eV": null, "upper_mark_eV": -1.0}, "La 4f": {"electrons_per_atom": 0.2, "centre_eV": -2.18, "lower_mark_eV": -4.6, "upper_mark_eV": -0.8}, "Au 5d": {"electrons_per_atom": 9.7, "centre_eV": -4.0, "lower_mark_eV": -4.7, "upper_mark_eV": -2.8}, "Te 5s": {"electrons_per_atom": 1.7, "centre_eV": -10.82, "lower_mark_eV": -11.1, "upper_mark_eV": -10.2}, "Te 5p": {"electrons_per_atom": 4.5, "centre_eV": -2.37, "lower_mark_eV": -4.1, "upper_mark_eV": -1.2}}, "states_at_the_fermi_level_per_eV_per_atom": 0.058, "mean_states_per_eV_per_atom_in_ranges_from_the_fermi_level": {"−1.5 to 0 eV": 0.45, "−0.3 to 0 eV": 0.11, "0 to 0.3 eV": 0.072, "0 to 1.5 eV": 0.42}, "shares_at_the_fermi_level_percent": {"La 5d": 63, "Au 5d": 11, "Te 5p": 8, "La 4f": 2, "the rest": 16}, "states_at_the_fermi_level_per_eV_per_atom_of_its_element": {"La 5d": 0.11, "La 4f": 0.004, "Au 5d": 0.019, "Te 5s": 0.0, "Te 5p": 0.013}}, "ground_state": {"method": "r²SCAN+rVV10", "program": "our DFT code", "energy_above_hull_meV_per_atom": 72, "magnetic_order": "none"}, "notes_on_the_results": {"notes": ["Part of La 5d lies far down, among the s bands, which pull its lower mark down to −7.4 eV, and can pull its centre too, which comes out at −3.01 eV, so neither is given as a value.", "Within 1.5 eV of the Fermi level the density of states, per eV and atom and averaged over about 0.1 eV, is highest (1.10) at +1.25 eV. Within 1.5 eV of the Fermi level it is lowest (0.044) at +0.05 eV.", "The remaining notes are on the crystal's structure and ground state.", "The ground state's bands, in r²SCAN+rVV10, touch or overlap only slightly, and that functional can close a real gap."]}, "run_times": {"this_property": ["Our DFT code, r²SCAN+rVV10 single point with density of states (6 atoms, 256 k-points, 1,800-point k-mesh for the density of states): 12 s on 16 vCPUs (AMD EPYC)."]}}